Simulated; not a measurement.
{"formula": "Ni2TiAl", "space_group": "Fm-3m", "property": "Bader charges", "method": {"name": "r²SCAN, with Bader's analysis of the density", "program": "our DFT code", "known_error": "In our tests on over 100 crystals, our DFT code's and VASP's mean charges of an element differed by 0.01 e in the median, and by about 0.3 e at most, in perchlorates, where our DFT code's match a calculation with all the electrons."}, "notes": ["A Bader charge is not an oxidation state: in a salt it's usually smaller, and in an alloy it also counts how the atoms share the space.", "Our own script averages the atoms' charges, and gives any maximum of the density on a bond between two like atoms of a non-metal or metalloid to those atoms.", "Electrons between the atoms, as in an electride, count as an atom's unless the density has a maximum there."], "structure": {"cell": {"a": 5.847}, "sites": [["Ni", "8c", 0.25, 0.25, 0.25], ["Ti", "4a", 0, 0, 0], ["Al", "4b", 0.5, 0.5, 0.5]], "relaxed_in": "r²SCAN", "starting_structure": "a calculated one from the Materials Project"}, "values": {"mean_charges_e": {"Ni": -1.49, "Ti": 1.41, "Al": 1.57}, "mean_basin_volumes_Å3": {"Ni": 16.7, "Ti": 9.4, "Al": 7.2}}, "ground_state": {"method": "r²SCAN", "program": "our DFT code", "energy_above_hull_meV_per_atom": 0, "magnetic_order": "none"}, "run_times": {"this_property": ["Our DFT code, r²SCAN single point with Bader charges (4 atoms, 16×16×16 k-mesh): 9 s on 4 vCPUs (AMD EPYC)."]}}